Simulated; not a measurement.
{"formula": "LaY6Al2", "space_group": "C2/m", "property": "magnetic moments under pressure", "method": {"name": "r²SCAN, from cells of slightly less and more volume with the shape and atoms relaxed, at 0 K", "program": "dft", "known_error": "In our tests of r²SCAN on three strongly magnetic metals, the net moment's fall with pressure was within 12% of the measured one in two of them, but three times too small in YFe₂, and in 29 crystals whose d ln m/d ln V was 1 or more, another meta-GGA found no magnetic order in half, and typically differed by a factor of two in the rest."}, "caution": "The crystal's structure or ground state is in some doubt; see the notes after the results.", "structure": {"cell": {"a": 12.739, "b": 3.701, "c": 12.088, "beta": 108.57}, "sites": [["La", "2a", 0, 0, 0], ["Y", "4i", 0.0225, 0, 0.332], ["Y", "4i", 0.3068, 0, 0.1283], ["Y", "4i", 0.3124, 0, 0.4132], ["Al", "4i", 0.3458, 0, 0.7809]], "relaxed_in": "r²SCAN", "starting_structure": "a calculated one from the Alexandria database"}, "values": {"log_moment_slope_with_log_volume": -0.08, "hydrostatic_bulk_modulus_GPa": 44.8}, "ground_state": {"method": "r²SCAN", "program": "dft", "energy_above_hull_meV_per_atom": 46, "magnetic_order": "antiferromagnetic"}, "notes_on_the_results": {"notes": ["With 2% less and more volume (steps of 0.02 in ln V), and the shape and atoms relaxed, in the same magnetic order, the pressure changes by +0.93 and −0.87 GPa, which is a bulk modulus of 44.8 GPa. Each 1% of volume changes a by 0.38%, b by 0.26% and c by 0.39%, and the angles too.", "The integral of the spin density's size, which is 0.36 μB per atom, changes by +0.05% when squeezed and by −0.27% when stretched, so d ln m/d ln V is −0.08.", "The remaining notes are on the crystal's structure and ground state.", "DFT often gives a metal weak moments that the real one lacks, so this one's may not be real."]}, "run_times": {"this_property": ["r²SCAN relaxation in a fixed cell, 7 runs (18 atoms, 225 k-points, spin-polarised): from 70 s (2 steps) to 5.5 min (4 steps) on 16 vCPUs, summing to 20 min."]}}